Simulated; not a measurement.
{"formula": "MoSbO5", "space_group": "P2_1/c", "property": "refractive index and optical absorption", "method": {"name": "r²SCAN+U by independent particles, moved to HSE06's gap, without excitons, local fields, phonons or spin–orbit coupling", "program": "dft", "known_error": "We have no test on magnets, and in our tests on 54 other crystals with direct gaps over 1.2 eV, it missed the refractive index measured below the gap by 3% on average."}, "notes": ["In a magnet one shift for all transitions is crude, and those within an ion's own shell, which colour many such crystals, are missing. If p, d or f levels of Sb form a band edge, spin–orbit coupling mixes them, which can brighten a weak or forbidden transition, though not one that parity forbids.", "Spin–orbit coupling, which is left out, may change the gap and this spectrum.", "The onsets share the error of HSE06's gap. In our one test on a magnet of a 4d or 5d metal HSE06's gap was about 2 eV wider than the measured one, and in 44 magnetic insulators of 3d metals it missed by 0.7 eV on average.", "The remaining notes are on the crystal's structure and ground state.", "The gap in r²SCAN+U may be too narrow, but a U on Mo or W can also open a gap in a crystal that is really a metal.", "r²SCAN+U can choose the wrong magnetic order, or give one to a crystal that really has none.", "A U can give moments to a compound with one d electron that really has none, as it does the metal SrVO₃, and VO₂, whose ions really pair."], "caution": "Some of these results are doubtful; see the notes after them.", "values": {"refractive_index_at_long_wavelengths": 2.28, "electronic_permittivity": 5.19, "refractive_index_at_589_nm": 2.44, "refractive_index_at_589_nm_by_polarisation": {"at 3° from c": 2.33, "at 3° from b": 2.45, "nearly perpendicular to the bc plane": 2.53}, "birefringence_at_long_wavelengths": 0.137, "birefringence_at_589_nm": 0.202, "abbe_number": null, "onset_of_direct_absorption_at_1_per_μm_eV": 2.45, "onset_above_band_gap_eV": 0.1, "onset_of_direct_absorption_at_10_per_μm_eV": 3.84, "direct_absorption_at_589_nm_per_μm": 0, "efficiency_of_an_ideal_solar_cell_0.5_μm_thick_by_direct_absorption_percent": 12.7}, "structure": {"cell": {"a": 5.192, "b": 9.807, "c": 7.261, "beta": 108.63}, "sites": [["Mo", "4e", 0.0089, 0.0061, 0.2707], ["Sb", "4e", 0.425, 0.2436, 0.1174], ["O", "4e", 0.1359, 0.1055, 0.0908], ["O", "4e", 0.1648, 0.1015, 0.5116], ["O", "4e", 0.252, 0.6352, 0.8321], ["O", "4e", 0.3173, 0.5927, 0.2866], ["O", "4e", 0.3927, 0.1913, 0.8577]], "relaxed_in": "r²SCAN+U (U = 2.7 eV on Mo)", "starting_structure": "a calculated one from the Alexandria database"}, "ground_state": {"method": "r²SCAN+U", "program": "dft", "energy_above_hull_meV_per_atom": 89, "magnetic_order": "antiferromagnetic"}, "notes_on_the_results": {"notes": ["Every transition is moved up by 0.24 eV, which makes the least direct gap 2.43 eV, as in HSE06. The band gap in HSE06 is 2.35 eV, and without phonons nothing is absorbed between the two.", "The transition across r²SCAN+U's least direct gap is weak: its Kane energy 2|p|²/m is 0.05 eV, as a mean over polarisations. That is summed over the 2 transitions within about 0.03 eV of the lowest. The first transition at that point whose mean Kane energy is 1 eV or more lies 1.98 eV higher.", "The polarisations' onsets lie close together: their spread, from where one reaches 1 per μm to where all do, is 0.07 eV.", "Up to 9 eV, the mean ε₂, smoothed by 0.1 eV, has peaks of 1.2 at 2.8 eV and 6.7 at 4.9 eV.", "The mean index rises by 0.2428 from 656 to 486 nm, for an Abbe number of 5.9, which doesn't count, since the crystal absorbs at or near those wavelengths.", "Sunlight (AM1.5G) offers 8.2 mA/cm² above the band gap of 2.35 eV, of which a film 500 nm thick on a mirror, with no reflection at its front, absorbs 6.8 by direct transitions. With only the radiative loss of a perfect absorber with that gap, a film's efficiency would be 12.7%.", "HSE06 can hold up moments and open a false gap in a compound of a 4d or 5d metal that is really a metal, as many ruthenates and molybdates are.", "The remaining notes are on the crystal's structure and ground state.", "A U works against bonds between atoms of Mo or W, and favours moments in their place. In this crystal, atoms of Mo or W have moments, and their polyhedra share edges or faces. Not all such neighbours really bond. But if these do, their moments, their couplings and the gap may be false, and a form with shorter bonds may be more stable. An oxide may also seem much more stable than it is: of 36 with such moments, the U lowered the energy above the hull in 28, and by over 100 meV per atom in 11."]}, "run_times": {"this_property": ["HSE06 single point with band energies, 2 runs (56 atoms, 12 k-points, bands at 9 k-points, spin-polarised): 1.8 to 1.9 min each on 32 vCPUs (AMD EPYC).", "PBEsol+U single point, 2 runs (56 atoms, 4 k-points, spin-polarised): 16 to 22 s each on 4 vCPUs (AMD EPYC).", "PBEsol+U search for the lowest filling of the orbitals (56 atoms, 4 k-points, spin-polarised, light settings): 80 s on 4 vCPUs (AMD EPYC).", "r²SCAN+U single point with independent-particle optics (56 atoms, 60 k-points, 30-point k-mesh for the optics, 431 bands, k·p interpolation between the k-points, spin-polarised): 4.2 min on 16 vCPUs (AMD EPYC).", "r²SCAN+U single point with independent-particle optics (56 atoms, 60 k-points, 1 k-point for the optics, 117 empty bands, spin-polarised): 2.7 min on 16 vCPUs (AMD EPYC).", "Together these used 3.9 vCPU-hours."]}}